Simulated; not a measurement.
{"material": "amorphous SiO₂/largely crystalline HfO₂ with an oxide layer of 50% Ga and 50% In", "family": "dipole layers between amorphous silica and largely crystalline hafnia", "design": {"dopant": "Ga", "codopant": "In", "share": 50}, "added_cations_1e14_per_cm2": {"Ga": 3.63, "In": 3.63}, "method": "Learned potentials made this structure. NEP89 quenched the two films, and PET-MAD relaxed them, and then, with every mass set to 25 u, melted the middle of the stack at 5000 K, held it at 3200 K for 4.5 ps, cooled it to 1400 K in 9 ps and then to 100 K, and relaxed it. r²SCAN at 500 eV (PAW, Γ point, dipole correction) then relaxed it for up to 12 steps, towards 0.12 eV/Å. Atoms tagged 0 stayed where the potentials put them, and those tagged 2 moved as one body. The undoped stacks' and crystalline oxides' values were calculated beforehand in the DFT code, with the same PAW files. A threshold shift is the vacuum step of a blank, which is the same stack with a layer of HfO₂, less this stack's.", "check_against_measurements": "This method missed its check: for six elements, differences between mean shifts were 0.32 V off, where 0.25 was allowed and predicting no change gives 0.44. That supports a large change's direction, and not its size. The other quantities are unchecked. No measured shift was compared for Ga. No measured shift was compared for In.", "limits": "There is no silicon channel, gate metal or fixed charge, and the layer was put at the interface by hand. The potentials have no explicit long-range electrostatics. PET-MAD's energies favour large dipoles more than r²SCAN's do, so it probably exaggerates differences between layers. The slab's free faces can set its gap. The melt's height is fixed by an assumed volume for each oxide, which the added thickness mostly repeats.", "note": "This is one small glass. Its step scatters from glass to glass by 0.6 to 1.2 V, depending on the layer, so only the mean of many is a prediction. A state's shares are as the DFT code divides it among the atoms, and another division would give other shares.", "zero_of_the_shifts": "The blank only adds HfO₂ to HfO₂, which should shift nothing, yet its vacuum step lies 0.26 ± 0.05 V from that of the stack with no layer, for an unknown cause. So the zero of these shifts is unsure by about that much, and those from the blank were mostly more negative than the measured ones. This layer's mean shift is negative from the blank and positive from the stack with no layer, so the calculation doesn't show which way it moves a threshold.", "threshold_shift_of_all_cells_V": {"mean": -0.091, "standard_error": 0.069, "cells": 128, "mean_from_the_stack_with_no_layer": 0.173}, "r2SCAN": {"vacuum_step_hafnia_less_silica_eV": -2.574, "slab_gap_eV": 3.191, "highest_filled_state_shares": {"O": 0.95, "Si": 0.01, "Hf": 0.0, "Ga": 0.02, "In": 0.02}, "lowest_empty_state_shares": {"O": 0.55, "Si": 0.01, "Hf": 0.07, "Ga": 0.07, "In": 0.3}, "threshold_shift_V": 1.297, "largest_force_left_eV_per_angstrom": 0.084, "dopants": {"Ga": {"effective_coordination_number": 3.84, "oxygen_bond_angstrom": 1.838, "share_of_its_oxygens_on_Si": 0.5, "share_of_its_oxygens_on_Hf": 0.29}, "In": {"effective_coordination_number": 4.28, "oxygen_bond_angstrom": 2.092, "share_of_its_oxygens_on_Si": 0.13, "share_of_its_oxygens_on_Hf": 0.67}}, "Si_O_Si_bridges": 42, "oxygens_on_one_Si": 12, "O_O_bonds": 0}, "structure_from_the_learned_potentials": {"cell_angstrom": [10.5, 10.5, 29.0], "elements": "O O O O O O Si O Si Si Si O O O O O Si Si Si O O O O O O Si Si Si O O O Si O O O O Si O O O O Si O O O O Si Si O O Si Si O O Si O O O O O Si Si Si Si O O O Si O O O Si O O Hf O O Hf Hf Hf O O O Hf O O O O Hf O O O Hf O O Hf O O O O Hf O Hf O O Hf O O O O O O Hf Hf Hf O Hf Hf O O O Hf Hf O Hf O O O Hf O Hf O O O O O O O O Hf Hf O O Hf O Ga O O O Ga O Ga O O In O In O O O Ga In In O", "tags": "01000110010010111010110110011101111010000110111101110000110000011010101022221112112112212212212122211122122221112211111112221112121121212122221111111111111111111111", "positions_angstrom": [[2.609, 7.785, 8.361], [9.701, 3.974, 13.162], [5.663, 5.964, 8.578], [4.306, 8.141, 6.413], [8.296, 1.01, 6.25], [7.8, 3.95, 15.02], [5.121, 2.079, 16.151], [8.242, 5.737, 7.573], [5.286, 4.387, 8.512], [10.019, 4.804, 11.844], [10.488, 8.053, 6.527], [6.395, 3.799, 7.503], [4.364, 2.773, 12.152], [2.153, 3.563, 5.793], [5.353, 3.984, 10.103], [1.259, 9.722, 9.563], [2.131, 5.691, 11.0], [8.825, 5.439, 6.087], [1.305, 8.134, 9.214], [3.838, 4.085, 7.85], [4.56, 0.963, 10.297], [9.119, 1.972, 17.645], [0.274, 1.742, 6.083], [5.713, 0.314, 12.541], [3.235, 0.5, 12.808], [6.728, 1.001, 6.58], [0.624, 3.317, 6.327], [2.004, 8.435, 16.478], [7.825, 7.016, 9.787], [10.0, 0.554, 10.946], [6.477, 1.127, 8.208], [5.682, 0.263, 9.348], [1.027, 5.383, 12.144], [6.823, 10.147, 10.322], [5.845, 4.806, 12.803], [6.797, 8.0, 7.597], [0.818, 3.528, 9.462], [1.538, 8.068, 6.009], [9.853, 0.628, 8.277], [2.889, 5.972, 6.338], [6.051, 10.086, 6.156], [9.674, 9.962, 12.09], [1.197, 1.956, 9.644], [4.785, 4.361, 5.433], [3.633, 5.426, 11.563], [1.996, 4.558, 9.844], [4.417, 1.163, 11.926], [0.34, 0.57, 9.583], [9.567, 6.902, 5.789], [10.054, 3.988, 10.417], [6.873, 9.845, 11.932], [8.295, 7.429, 11.27], [9.976, 4.324, 5.757], [4.895, 9.647, 8.477], [7.15, 6.618, 8.39], [6.222, 2.207, 5.596], [7.025, 8.192, 12.006], [1.597, 7.16, 10.488], [7.487, 4.775, 5.324], [0.604, 3.731, 7.881], [3.409, 4.463, 6.316], [5.507, 8.925, 7.159], [6.265, 3.812, 5.882], [4.822, 4.269, 11.657], [0.214, 9.921, 13.288], [0.049, 7.833, 8.179], [4.704, 2.196, 17.75], [2.859, 7.511, 6.777], [8.908, 6.04, 11.882], [9.984, 9.557, 6.178], [8.211, 10.378, 12.667], [9.77, 0.587, 6.67], [8.804, 3.542, 21.662], [1.811, 8.794, 21.669], [7.054, 10.207, 22.147], [3.554, 1.148, 23.676], [0.002, 4.634, 19.648], [9.087, 8.606, 16.196], [1.835, 3.234, 19.519], [5.306, 2.294, 23.25], [7.04, 9.837, 20.01], [3.229, 7.38, 16.568], [3.56, 8.839, 23.627], [0.041, 0.577, 18.24], [1.751, 1.691, 17.844], [1.807, 6.072, 21.859], [7.057, 6.398, 23.672], [7.19, 9.185, 16.393], [7.056, 4.957, 22.146], [1.807, 3.544, 21.665], [6.736, 1.721, 16.321], [5.309, 3.54, 21.663], [3.555, 10.206, 22.151], [1.304, 2.015, 14.713], [8.806, 8.791, 21.666], [6.932, 5.883, 18.209], [0.058, 6.398, 23.674], [5.305, 0.82, 21.862], [7.056, 1.149, 23.672], [7.0, 2.104, 19.303], [10.472, 5.957, 18.017], [8.936, 9.739, 18.183], [8.805, 2.295, 23.247], [3.557, 3.589, 23.621], [3.656, 7.383, 19.803], [1.808, 7.543, 23.252], [1.806, 0.821, 21.861], [0.056, 1.149, 23.674], [3.558, 6.396, 23.672], [5.149, 9.971, 18.092], [2.183, 9.496, 15.232], [3.5, 4.647, 20.002], [0.056, 10.208, 22.15], [3.556, 4.957, 22.146], [8.686, 8.4, 19.652], [0.292, 9.945, 19.953], [5.271, 3.262, 19.537], [3.639, 6.007, 18.268], [7.07, 4.614, 19.997], [2.318, 4.272, 17.77], [10.387, 7.391, 19.764], [5.307, 7.544, 23.248], [1.806, 2.294, 23.25], [0.055, 8.84, 23.625], [5.32, 8.585, 19.577], [3.472, 9.898, 20.019], [3.494, 2.052, 19.831], [8.806, 0.818, 21.859], [1.756, 8.34, 19.683], [5.304, 8.792, 21.663], [3.494, 0.602, 18.348], [6.32, 5.991, 15.887], [5.307, 6.069, 21.857], [4.876, 3.399, 15.298], [7.054, 8.84, 23.622], [0.024, 2.104, 19.717], [7.056, 3.591, 23.624], [0.079, 4.836, 16.265], [0.053, 3.591, 23.621], [0.056, 4.959, 22.147], [8.807, 7.544, 23.251], [8.807, 6.07, 21.86], [7.03, 7.265, 19.76], [8.754, 3.207, 19.502], [8.715, 7.074, 17.752], [3.804, 10.155, 14.322], [1.749, 6.613, 18.555], [9.514, 8.515, 11.318], [10.239, 10.369, 16.178], [8.112, 3.006, 16.494], [2.021, 9.462, 17.861], [0.814, 0.295, 14.722], [4.176, 0.812, 15.786], [4.83, 8.724, 14.225], [1.54, 3.301, 16.142], [5.37, 7.258, 17.948], [9.317, 5.357, 14.586], [0.537, 7.727, 16.614], [8.947, 7.312, 14.779], [8.366, 4.395, 17.818], [6.075, 4.637, 14.61], [5.551, 7.927, 15.865], [7.084, 0.324, 17.937], [5.283, 4.689, 18.125]]}, "structure_after_r2SCAN": {"cell_angstrom": [10.5, 10.5, 29.0], "elements": "O O O O O O Si O Si Si Si O O O O O Si Si Si O O O O O O Si Si Si O O O Si O O O O Si O O O O Si O O O O Si Si O O Si Si O O Si O O O O O Si Si Si Si O O O Si O O O Si O O Hf O O Hf Hf Hf O O O Hf O O O O Hf O O O Hf O O Hf O O O O Hf O Hf O O Hf O O O O O O Hf Hf Hf O Hf Hf O O O Hf Hf O Hf O O O Hf O Hf O O O O O O O O Hf Hf O O Hf O Ga O O O Ga O Ga O O In O In O O O Ga In In O", "tags": "01000110010010111010110110011101111010000110111101110000110000011010101022221112112112212212212122211122122221112211111112221112121121212122221111111111111111111111", "positions_angstrom": [[2.609, 7.785, 8.361], [9.588, 3.84, 13.063], [5.663, 5.964, 8.578], [4.306, 8.141, 6.413], [8.296, 1.01, 6.25], [7.43, 3.69, 14.767], [4.659, 1.865, 15.925], [8.242, 5.737, 7.573], [5.286, 4.387, 8.512], [9.93, 4.742, 11.794], [10.488, 8.053, 6.527], [6.395, 3.799, 7.503], [4.226, 2.706, 12.119], [2.153, 3.563, 5.793], [5.29, 3.943, 10.085], [1.229, 9.711, 9.595], [2.043, 5.671, 10.996], [8.825, 5.439, 6.087], [1.299, 8.131, 9.21], [3.838, 4.085, 7.85], [4.539, 0.981, 10.242], [8.653, 1.767, 17.433], [0.274, 1.742, 6.083], [5.552, 0.22, 12.537], [3.037, 0.381, 12.572], [6.728, 1.001, 6.58], [0.624, 3.317, 6.327], [1.532, 8.168, 16.259], [7.763, 6.926, 9.819], [9.874, 0.523, 10.899], [6.477, 1.127, 8.208], [5.672, 0.267, 9.33], [0.913, 5.353, 12.113], [6.769, 10.121, 10.333], [5.726, 4.736, 12.721], [6.797, 8.0, 7.597], [0.773, 3.505, 9.453], [1.538, 8.068, 6.009], [9.853, 0.628, 8.277], [2.889, 5.972, 6.338], [6.051, 10.086, 6.156], [9.528, 9.897, 11.99], [1.15, 1.941, 9.692], [4.785, 4.361, 5.433], [3.531, 5.378, 11.573], [1.944, 4.53, 9.853], [4.293, 1.098, 11.853], [0.302, 0.554, 9.592], [9.567, 6.902, 5.789], [9.974, 3.983, 10.349], [6.748, 9.792, 11.928], [8.169, 7.365, 11.293], [9.976, 4.324, 5.757], [4.895, 9.647, 8.477], [7.15, 6.618, 8.39], [6.222, 2.207, 5.596], [6.895, 8.136, 12.016], [1.554, 7.146, 10.483], [7.487, 4.775, 5.324], [0.604, 3.731, 7.881], [3.409, 4.463, 6.316], [5.507, 8.925, 7.159], [6.265, 3.812, 5.882], [4.689, 4.197, 11.594], [0.102, 9.708, 13.133], [0.049, 7.833, 8.179], [4.202, 1.942, 17.514], [2.859, 7.511, 6.777], [8.798, 5.978, 11.926], [9.984, 9.557, 6.178], [8.098, 10.318, 12.657], [9.77, 0.587, 6.67], [8.274, 3.242, 21.417], [1.281, 8.493, 21.424], [6.524, 9.907, 21.903], [3.024, 0.847, 23.431], [-0.52, 4.365, 19.401], [8.6, 8.427, 15.97], [1.33, 2.966, 19.272], [4.776, 1.994, 23.005], [6.51, 9.574, 19.774], [2.697, 7.045, 16.324], [3.03, 8.538, 23.382], [-0.468, 0.349, 18.04], [1.245, 1.427, 17.631], [1.278, 5.771, 21.615], [6.527, 6.098, 23.427], [6.695, 9.0, 16.136], [6.526, 4.657, 21.901], [1.277, 3.243, 21.42], [6.275, 1.528, 16.11], [4.779, 3.24, 21.418], [3.026, 9.906, 21.906], [1.029, 1.776, 14.51], [8.276, 8.491, 21.421], [6.419, 5.644, 17.946], [-0.472, 6.097, 23.429], [4.775, 0.52, 21.617], [6.527, 0.848, 23.427], [6.488, 1.849, 19.054], [9.927, 5.732, 17.792], [8.412, 9.539, 17.959], [8.275, 1.994, 23.002], [3.028, 3.289, 23.376], [3.138, 7.108, 19.55], [1.278, 7.242, 23.007], [1.277, 0.521, 21.616], [-0.474, 0.849, 23.429], [3.028, 6.096, 23.427], [4.634, 9.716, 17.85], [1.813, 9.273, 15.086], [2.971, 4.366, 19.77], [-0.474, 9.908, 21.905], [3.027, 4.657, 21.901], [8.158, 8.153, 19.394], [-0.229, 9.662, 19.721], [4.752, 3.005, 19.289], [3.108, 5.746, 18.006], [6.557, 4.341, 19.762], [1.857, 3.994, 17.529], [9.85, 7.128, 19.53], [4.777, 7.243, 23.003], [1.276, 1.994, 23.005], [-0.474, 8.539, 23.38], [4.788, 8.318, 19.329], [2.957, 9.628, 19.786], [2.987, 1.781, 19.598], [8.276, 0.518, 21.614], [1.232, 8.053, 19.443], [4.775, 8.491, 21.418], [2.985, 0.344, 18.116], [5.969, 5.76, 15.764], [4.777, 5.769, 21.612], [4.447, 3.233, 15.136], [6.524, 8.54, 23.377], [-0.491, 1.836, 19.524], [6.526, 3.291, 23.379], [-0.407, 4.648, 16.05], [-0.476, 3.29, 23.376], [-0.474, 4.658, 21.902], [8.277, 7.243, 23.006], [8.277, 5.77, 21.615], [6.501, 7.013, 19.511], [8.245, 2.962, 19.265], [8.194, 6.884, 17.519], [3.412, 9.918, 14.068], [1.218, 6.321, 18.344], [9.355, 8.465, 11.224], [9.787, 10.178, 15.978], [7.672, 2.775, 16.264], [1.562, 9.166, 17.652], [0.469, 0.092, 14.621], [3.775, 0.584, 15.513], [4.35, 8.422, 13.978], [1.049, 3.15, 15.861], [4.849, 7.028, 17.685], [8.837, 5.2, 14.346], [0.034, 7.521, 16.4], [8.438, 7.142, 14.572], [7.872, 4.177, 17.583], [5.71, 4.412, 14.492], [5.111, 7.682, 15.622], [6.551, 0.094, 17.697], [4.766, 4.454, 17.907]]}, "run_times": ["melt and quench of 2 cells with the learned potential PET-MAD, 64 runs (164 atoms): 2,065 to 4,685 s each on 4 vCPUs (AMD EPYC, Intel Xeon).", "r²SCAN relaxation, 128 runs (164 atoms): 97 to 764 s each on 16 vCPUs (AMD EPYC, Intel Xeon).", "HSE06 single point, 4 runs (164 atoms): 404 to 773 s each on 16 vCPUs (AMD EPYC, Intel Xeon)."]}